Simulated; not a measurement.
{"formula": "C17H13N3OS", "space_group": "P2_1/m", "property": "Bader charges", "method": {"name": "r²SCAN+rVV10, with Bader's analysis of the density", "program": "our DFT code", "known_error": "In our tests on over 100 crystals, our DFT code's and VASP's mean charges of an element differed by 0.01 e in the median, and by about 0.3 e at most, in perchlorates, where our DFT code's match a calculation with all the electrons."}, "notes": ["Sites are numbered by element in the order of the structure's list, and are given only where an element's atoms differ by 0.05 e or more.", "A Bader charge is not an oxidation state: in a salt it's usually smaller, and in an alloy it also counts how the atoms share the space.", "Our own script averages the atoms' charges, and gives any maximum of the density on a bond between two like atoms of a non-metal or metalloid to those atoms.", "The remaining notes are on the crystal's structure and ground state.", "In a crystal of molecules, the gap in r²SCAN+rVV10 was typically 35 to 45% narrower than by G₀W₀ in our tests."], "values": {"mean_charges_e": {"C": 0.21, "H": 0.08, "O": -1.11, "N": -1.27, "S": 0.4}, "charges_of_unlike_sites_e": {"C1": 0.35, "C2": 0.01, "C3": -0.2, "C4": -0.03, "C5": 0.02, "C6": -0.03, "C7": 0.9, "C8": 0.14, "C9": 0.4, "C10": 0.59, "C11": 1.15, "C12": 0.09, "C13": -0.06, "C14": 0.23, "C15": -0.04, "C16": 0.0, "H1": 0.05, "H2": 0.05, "H3": 0.11, "H4": 0.04, "H5": 0.37, "H6": 0.05, "H7": 0.14, "H8": 0.06, "H9": 0.01, "H10": 0.03, "N1": -1.29, "N2": -1.23, "N3": -1.29}, "mean_basin_volumes_Å3": {"C": 9.5, "H": 6.9, "O": 14.4, "N": 17.7, "S": 24.7}}, "structure": {"cell": {"a": 10.217, "b": 6.697, "c": 10.496, "beta": 102.38}, "sites": [["C", "2e", 0.0102, 0.25, 0.0379], ["C", "2e", 0.015, 0.25, 0.1716], ["C", "2e", 0.1302, 0.25, 0.993], ["C", "2e", 0.1396, 0.25, 0.2566], ["C", "2e", 0.2545, 0.25, 0.0783], ["C", "2e", 0.258, 0.25, 0.2111], ["C", "2e", 0.5258, 0.25, 0.8344], ["C", "2e", 0.6611, 0.25, 0.8266], ["C", "2e", 0.6964, 0.25, 0.4888], ["C", "2e", 0.7002, 0.25, 0.7084], ["C", "2e", 0.7608, 0.25, 0.9485], ["C", "2e", 0.835, 0.25, 0.6998], ["C", "2e", 0.8414, 0.25, 0.5644], ["C", "2e", 0.9309, 0.25, 0.814], ["C", "2e", 0.9471, 0.25, 0.508], ["C", "4f", 0.3412, 0.5622, 0.5909], ["H", "2e", 0.0494, 0.25, 0.5636], ["H", "2e", 0.1436, 0.25, 0.3606], ["H", "2e", 0.3447, 0.25, 0.0401], ["H", "2e", 0.3539, 0.25, 0.2798], ["H", "2e", 0.6378, 0.25, 0.0595], ["H", "2e", 0.9325, 0.25, 0.4029], ["H", "2e", 0.9221, 0.25, 0.2044], ["H", "4f", 0.2868, 0.5559, 0.6697], ["H", "4f", 0.3169, 0.0707, 0.5303], ["H", "4f", 0.4483, 0.5602, 0.6338], ["O", "2e", 0.6164, 0.25, 0.5925], ["N", "2e", 0.4148, 0.25, 0.8446], ["N", "2e", 0.7383, 0.25, 0.0642], ["N", "2e", 0.8968, 0.25, 0.9342], ["S", "2e", 0.1006, 0.25, 0.8235]], "relaxed_in": "r²SCAN+rVV10", "starting_structure": "a measured one from the Crystallography Open Database"}, "ground_state": {"method": "r²SCAN+rVV10", "program": "our DFT code", "energy_above_hull_meV_per_atom": 250, "magnetic_order": "none"}, "notes_on_the_results": {"notes": ["The basins leave out 2% of the cell, where the density is under 0.001 electrons per bohr³."]}, "run_times": {"this_property": ["Our DFT code, r²SCAN+rVV10 single point with Bader charges (70 atoms, 54 k-points): 36 s on 16 vCPUs (AMD EPYC)."]}}